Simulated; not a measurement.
{"step": "SiHCl3* → SiCl3* + H*", "face": "Rh(211)", "about": "Part of a network of reactions for the thermal atomic layer deposition of Rh on itself. The slab was cut from the crystal at rev-vdW-DF2's lattice (a = 3.811 Å), and is 8.4 Å thick, with its lowest 50% of atoms held. It has (111) terraces three atoms wide, between (100) steps. In rev-vdW-DF2's tests of this slab with Cl, CO and an adatom, a finer k-mesh than the energies' moved an energy of adsorption by up to 0.02 eV (1.3%), a wider cell (where the site was the same) by 0.006 eV (0.4%), and more held layers by 0.03 eV (1.7%), where the percentages are of those energies' mean size. The clean slab has no moment in rev-vdW-DF2, but r²SCAN+rVV10 has a magnetic state that is 2 meV an atom lower, which isn't used.", "method": "Plane-wave PAW DFT in our DFT code. rev-vdW-DF2 made the structures and vibrations, from starts that learned potentials proposed, and r²SCAN+rVV10, optB88-vdW and RPBE are single points on those structures. optB88-vdW is close kin to rev-vdW-DF2, so their agreement shows little, and RPBE has no dispersion, so it binds large fragments too weakly. A star marks what is adsorbed. Each fragment is alone in its cell on a clean face, where a film that grows is crowded and rough. Energies are electronic, with no zero-point energy unless they say so. The slab is Rh72, with its lowest 36 atoms held, in a cell of 1.07 nm² by 27.5 Å, with a dipole correction. Its k-mesh is 2×2 shifted for structures and 3×3 for energies, which are extrapolated from a Gaussian smearing of 0.2 eV. Each energy had a search for lower electronic states. rev-vdW-DF2's also tested for a magnet, and the other methods have spin only where it found one. Wavenumbers are with the slab held still, so by the reduced mass the stretch of a bond to one of its atoms is too low, by up to about half where that atom is much the lighter. Reactants and products are each at their lowest found, and apart, from runs that aren't among those timed here. For a metal complex that any cycle doses, a whole silane, H2, O2, O3 and N2O, that is only among the forms in which it lands from the gas. Free molecules and solids were relaxed in rev-vdW-DF2 too, in cells and meshes of their own, and each method has one cutoff for them and the slab. Atoms count as bonded within 1.22 times the sum of their covalent radii plus 0.1 Å, and hollows of different stacking aren't told apart.", "search": "The learned potential PET-MAD began 18 scans and 40 guesses with the bonds half made, and refined the lowest, which it also tried at 24 other places. Another learned potential climbed from 32 copies of the lowest tops. DFT tried 2 of the lowest paths, and a lower one may exist. Moves between sites and conformers are taken to be faster than the step. One calculator jumped between all these structures, which is the likely cause of any warning on its trajectory's energy.", "known_errors": ["Against 15 barriers of small molecules on Ru, Rh, Ir and NiAl, derived from measurements (three are those of functionals that match molecular beams, one of them RPBE), the mean absolute error was 0.41 eV (46% of the mean size) in rev-vdW-DF2, 0.50 (55%) in r²SCAN+rVV10, 0.35 (39%) in optB88-vdW and 0.16 (18%) in RPBE. On average rev-vdW-DF2 put the 7 from the gas 0.56 eV (77%) too low, the 5 splittings on the surface 0.29 eV (31%) too low and the 3 recombinations 0.28 eV (22%) too high. In rev-vdW-DF2, 29 differences between them of over 0.2 eV (0.87 on average) were 58% off, and 86% had the right sign. So rev-vdW-DF2 missed our pass mark (0.2 eV and 25%, with differences under 50% off and 85% right in sign). RPBE met it. Trends between faces are barely tested. No measured case had a halogen, a precursor or a large ligand, or was on Mo or a silicide.", "A random 162 steps were searched again on PET-MAD alone, about three times as hard and from another seed. In rev-vdW-DF2 its top was over 0.1 eV lower (about 14% of a typical barrier) in 24, and that much higher in 11. Only 10 of the lower ones were converged saddles that lead to the products, and those were at most 0.5 eV lower.", "As a test of the program alone, VASP made r²SCAN+rVV10 single points on the same structures for 1099 steps of smaller fragments without spin. Its barriers differed from our DFT code's by a mean 0.004 eV (0.6% of their mean size), and by at most 0.03."], "outcome": "The top is a saddle that was converged on DFT's forces, with a negative curvature along its mode. DFT relaxations from its two sides gave the structures before and after it. Those could stop at 0.05 eV/Å, so either may be a shelf and no true minimum.", "top_above_the_reactants_eV": {"rev-vdW-DF2": 0.08, "r²SCAN+rVV10": 0.09, "optB88-vdW": 0.12, "RPBE": 0.27, "range": "0.19 eV, 136% of their mean size (0.04 eV without RPBE)"}, "top_above_the_free_molecule_eV": {"rev-vdW-DF2": -0.85, "r²SCAN+rVV10": -1.06, "optB88-vdW": -0.85, "RPBE": 0.4, "range": "1.46 eV, 185% of their mean size (0.21 eV without RPBE)", "signs": "differ, but only by RPBE's"}, "reaction_energy_eV": {"rev-vdW-DF2": -1.77, "r²SCAN+rVV10": -2.04, "optB88-vdW": -1.61, "RPBE": -1.28, "range": "0.76 eV, 45% of their mean size (0.43 eV without RPBE)", "signs": "agree"}, "rates": {"about": "By transition-state theory, at kT/h over the highest in free energy of the top and the two sides, with no tunnelling, diffusion or count of equivalent paths. Where two fragments meet, a constant is per site, and is to be multiplied by both coverages. The adsorbate's atoms vibrate harmonically on a rigid slab, with imaginary modes and those under 50 cm⁻¹ raised to that, which understates the entropy of what is loosely bound.", "°C": [200, 300, 400], "forward": {"rev-vdW-DF2_zero_point_change_to_the_top_eV": -0.08, "rev-vdW-DF2_prefactor_over_the_top_at_300_°C_per_s": "4.4e+12", "log10_rate_constant_per_s": {"rev-vdW-DF2": [12.5, 12.6, 12.6], "r²SCAN+rVV10": [12.4, 12.5, 12.6], "optB88-vdW": [12.1, 12.2, 12.3], "RPBE": [10.5, 10.9, 11.2], "range": [2.0, 1.7, 1.4], "range_without_RPBE": [0.4, 0.4, 0.3]}}, "backward": {"rev-vdW-DF2_zero_point_change_to_the_top_eV": -0.02, "rev-vdW-DF2_prefactor_over_the_top_at_300_°C_per_s": "1.0e+13", "log10_rate_constant_per_s": {"rev-vdW-DF2": [-6.5, -3.1, -0.7], "r²SCAN+rVV10": [-9.5, -5.6, -2.8], "optB88-vdW": [-5.3, -2.1, 0.2], "RPBE": [-3.3, -0.4, 1.6], "range": [6.2, 5.2, 4.4], "range_without_RPBE": [4.2, 3.5, 3.0]}}, "from_the_gas": {"about": "Of an ideal gas that is trapped at every collision, and then either leaves or takes this step, on 15 sites a nm².", "collisions_per_site_and_s_at_10_Pa": [6900.0, 6300.0, 5800.0], "log10_chance_per_collision": {"rev-vdW-DF2": [0.0, 0.0, 0.0], "r²SCAN+rVV10": [0.0, 0.0, 0.0], "optB88-vdW": [0.0, 0.0, 0.0], "RPBE": [-7.5, -6.7, -6.1], "range": [7.5, 6.7, 6.1], "range_without_RPBE": [0.0, 0.0, 0.0]}}}, "in_rev-vdW-DF2": {"apart": {"SiHCl3*": "Cl to 1 Rh (×2)", "SiCl3*": "Cl to 1 Rh (×3); Si to 2 Rh", "H*": "H to 2 Rh"}, "along_the_path": {"before": {"eV_against_the_top_on_the_structures_mesh": -0.09, "parting_Si2–H3_Å": 1.49, "bonded": "Cl to 1 Rh (×2)"}, "top": {"eV_against_the_top_on_the_structures_mesh": 0.0, "parting_Si2–H3_Å": 1.59, "bonded": "Cl to 1 Rh (×2); H to 1 Rh"}, "after": {"eV_against_the_top_on_the_structures_mesh": -2.74, "parting_Si2–H3_Å": 3.06, "bonded": "Cl to 1 Rh; Si to 5 Rh; H to 3 Rh; Cl to 2 Rh"}}, "at_the_top": {"bonds_to_the_slab_Å": {"Cl1–Rh(s)": [2.51], "H3–Rh(s)": [1.81], "Cl5–Rh(s)": [2.5]}, "own_bonds_Å": {"Cl1–Si2": 2.13, "Si2–H3": 1.59, "Si2–Cl4": 2.06, "Si2–Cl5": 2.12}, "bader_charge_e": -0.07, "bader_charges_e": {"Cl1": -0.66, "Si2": 2.44, "H3": -0.46, "Cl4": -0.72, "Cl5": -0.67}, "work_function_eV": {"clean": 5.15, "with_it": 4.88}, "d_band_centre_of_the_bonded_atoms_when_clean_eV": -1.68, "largest_move_of_a_slab_atom_Å": 0.08, "wavenumbers_cm-1": "108i 28 43 50 71 95 145 168 184 312 341 440 520 707 1401", "structure_Å": "Cl1 0.00 0.00 2.32; Si2 2.08 0.25 1.89; H3 2.13 1.02 0.51; Cl4 2.86 1.29 3.48; Cl5 2.81 -1.73 2.08; Rh(s) -0.40 -1.00 0.05; Rh(s) 3.44 1.53 -0.64; Rh(s) 1.73 -2.71 0.05"}}, "notes": ["SiHCl3* is taken as it lands from the gas, with no full bond from its Si to the slab. A form with one may be much lower, and may be the one in which it lands on another face.", "Past the top further bonds part, to give SiCl2* + Cl* + H*, so the path doesn't end at the equation's products, and any backward rate follows only from detailed balance.", "In RPBE the reactant lies above the free molecule at this structure, so that method's rates here mean little."], "doubts": ["Some of these results are doubtful; see the notes after them."], "notes_on_the_results": {"doubts": ["On PET-MAD the molecule broke as it landed in 64 of 112 tries, so it probably also has a faster way to split than this one."]}, "run_times": ["a search for a fragment's poses with the learned potential PET-MAD (77 atoms): 629 s on 16 vCPUs (Intel Xeon).", "a search for a step's saddles with the learned potential PET-MAD (77 atoms): 1,480 s on 16 vCPUs (AMD EPYC).", "rev-vdW-DF2 search for a saddle and its ends in our DFT code, with the learned potential PET-MAD choosing the steps, 2 runs (77 atoms): 1,154 to 3,398 s each on 16 vCPUs (AMD EPYC).", "rev-vdW-DF2 relaxation of a slab in our DFT code (72 atoms): 34 s on 16 vCPUs (AMD EPYC).", "rev-vdW-DF2 single point on a slab in our DFT code, with a search for lower electronic states, 3 runs (72 to 77 atoms): 21 to 1,207 s each on 16 vCPUs (AMD EPYC, Intel Xeon).", "r²SCAN+rVV10 single point on a slab in our DFT code, with a search for lower electronic states, 2 runs (72 to 77 atoms): 139 to 413 s each on 16 vCPUs (AMD EPYC, Intel Xeon).", "optB88-vdW single point on a slab in our DFT code, with a search for lower electronic states, 2 runs (72 to 77 atoms): 38 to 59 s each on 16 vCPUs (AMD EPYC).", "RPBE single point on a slab in our DFT code, with a search for lower electronic states, 2 runs (72 to 77 atoms): 29 to 42 s each on 16 vCPUs (AMD EPYC).", "searches for saddles and their ends with a learned potential, and not DFT (77 atoms): 24 s on one shared H100.", "rev-vdW-DF2 force constants of an adsorbate by finite differences in our DFT code (77 atoms): 732 s on 16 vCPUs (Intel Xeon)."]}